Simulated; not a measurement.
{"series": "Responses to fields and strains: AlN with n Zn on cation sites and n Si on cation sites, in a cell of 48 formula units, stress-free", "what_changes": "the number n", "about": "These values are gathered from the members' own records, and the series may have further members that aren't given here. A pair of members is compared in the methods that have both. The methods disagree on it if two put it in opposite orders, each by more than any stated margin, and it's otherwise too close to tell if one is within that margin. Signs are counted likewise. A percentage is null where the mean size is within the margin. Agreement between methods doesn't show that they're right.", "quantities": [{"quantity": "the wurtzite phase's static permittivity along c", "methods_and_checks": ["DFT, for one domain at 0 K, from structures that the learned potential PET-MAD proposed. Each functional has its own relaxations. Against measurements, the static permittivity of stress-free cells in r²SCAN+rVV10 had errors of −35 to +15% (9 values) in AlN and its alloys."], "members": [{"member": "n = 0 (Al48N48)", "r²SCAN+rVV10": 9.15, "r²SCAN": 9.17, "PBEsol": 9.79, "LDA": 9.53, "HSE06": 9.15}, {"member": "n = 2 (Al44Zn2Si2N48)", "r²SCAN+rVV10": 9.29, "r²SCAN": 9.31, "PBEsol": 9.94, "LDA": 9.67, "HSE06": 9.28}, {"member": "n = 4 (Al40Zn4Si4N48)", "r²SCAN+rVV10": 9.54, "r²SCAN": 9.57, "PBEsol": 10.23, "LDA": 9.94, "HSE06": 9.52}, {"member": "n = 6 (Al36Zn6Si6N48)", "r²SCAN+rVV10": 9.66, "r²SCAN": 9.71, "PBEsol": 10.36, "LDA": 10.06, "HSE06": 9.63}, {"member": "n = 8 (Al32Zn8Si8N48)", "r²SCAN+rVV10": 9.68, "r²SCAN": 9.73, "PBEsol": 10.36, "LDA": 10.05, "HSE06": 9.64}, {"member": "n = 12 (Al24Zn12Si12N48)", "r²SCAN+rVV10": 9.86, "r²SCAN": 9.92, "PBEsol": 10.54, "LDA": 10.21, "HSE06": 9.79}], "agreement": {"margin": 0.05, "all methods": {"on_each_member's_sign": {"agree": 6, "disagree": 0}, "on_each_pair's_order": {"agree": 14, "disagree": 0, "too_close_to_tell": 1}}, "r²SCAN against r²SCAN+rVV10": {"on_each_member's_sign": {"agree": 6, "disagree": 0}, "on_each_pair's_order": {"agree": 14, "disagree": 0, "too_close_to_tell": 1}, "mean_difference": 0.0383, "mean_absolute_difference_as_percent_of_the_mean_size": 0.4, "mean_absolute_difference_in_changes_between_members_as_percent_of_their_mean_size": 6.4}, "PBEsol against r²SCAN+rVV10": {"on_each_member's_sign": {"agree": 6, "disagree": 0}, "on_each_pair's_order": {"agree": 14, "disagree": 0, "too_close_to_tell": 1}, "mean_difference": 0.673, "mean_absolute_difference_as_percent_of_the_mean_size": 7.1, "mean_absolute_difference_in_changes_between_members_as_percent_of_their_mean_size": 8.7}, "LDA against r²SCAN+rVV10": {"on_each_member's_sign": {"agree": 6, "disagree": 0}, "on_each_pair's_order": {"agree": 14, "disagree": 0, "too_close_to_tell": 1}, "mean_difference": 0.38, "mean_absolute_difference_as_percent_of_the_mean_size": 4.0, "mean_absolute_difference_in_changes_between_members_as_percent_of_their_mean_size": 7.0}, "HSE06 against r²SCAN+rVV10": {"on_each_member's_sign": {"agree": 6, "disagree": 0}, "on_each_pair's_order": {"agree": 14, "disagree": 0, "too_close_to_tell": 1}, "mean_difference": -0.0283, "mean_absolute_difference_as_percent_of_the_mean_size": 0.3, "mean_absolute_difference_in_changes_between_members_as_percent_of_their_mean_size": 9.3}}}, {"quantity": "the wurtzite phase's e33, in C/m²", "methods_and_checks": ["DFT, for one domain at 0 K, from structures that the learned potential PET-MAD proposed. Each functional has its own relaxations. Against measurements, the constants e of stress-free cells in r²SCAN+rVV10 had errors of −13 to +24% (14 values) in AlN and its alloys."], "members": [{"member": "n = 0 (Al48N48)", "r²SCAN+rVV10": 1.51, "r²SCAN": 1.46, "PBEsol": 1.59, "LDA": 1.64, "HSE06": 1.53}, {"member": "n = 2 (Al44Zn2Si2N48)", "r²SCAN+rVV10": 1.45, "r²SCAN": 1.4, "PBEsol": 1.53, "LDA": 1.59, "HSE06": 1.47}, {"member": "n = 4 (Al40Zn4Si4N48)", "r²SCAN+rVV10": 1.4, "r²SCAN": 1.34, "PBEsol": 1.48, "LDA": 1.54, "HSE06": 1.41}, {"member": "n = 6 (Al36Zn6Si6N48)", "r²SCAN+rVV10": 1.27, "r²SCAN": 1.22, "PBEsol": 1.35, "LDA": 1.41, "HSE06": 1.29}, {"member": "n = 8 (Al32Zn8Si8N48)", "r²SCAN+rVV10": 1.19, "r²SCAN": 1.14, "PBEsol": 1.26, "LDA": 1.33, "HSE06": 1.2}, {"member": "n = 12 (Al24Zn12Si12N48)", "r²SCAN+rVV10": 1.09, "r²SCAN": 1.04, "PBEsol": 1.15, "LDA": 1.2, "HSE06": 1.1}], "agreement": {"margin": 0.015, "all methods": {"on_each_member's_sign": {"agree": 6, "disagree": 0}, "on_each_pair's_order": {"agree": 15, "disagree": 0}}, "r²SCAN against r²SCAN+rVV10": {"on_each_member's_sign": {"agree": 6, "disagree": 0}, "on_each_pair's_order": {"agree": 15, "disagree": 0}, "mean_difference": -0.0517, "mean_absolute_difference_as_percent_of_the_mean_size": 3.9, "mean_absolute_difference_in_changes_between_members_as_percent_of_their_mean_size": 1.7}, "PBEsol against r²SCAN+rVV10": {"on_each_member's_sign": {"agree": 6, "disagree": 0}, "on_each_pair's_order": {"agree": 15, "disagree": 0}, "mean_difference": 0.075, "mean_absolute_difference_as_percent_of_the_mean_size": 5.7, "mean_absolute_difference_in_changes_between_members_as_percent_of_their_mean_size": 4.3}, "LDA against r²SCAN+rVV10": {"on_each_member's_sign": {"agree": 6, "disagree": 0}, "on_each_pair's_order": {"agree": 15, "disagree": 0}, "mean_difference": 0.133, "mean_absolute_difference_as_percent_of_the_mean_size": 10.1, "mean_absolute_difference_in_changes_between_members_as_percent_of_their_mean_size": 6.0}, "HSE06 against r²SCAN+rVV10": {"on_each_member's_sign": {"agree": 6, "disagree": 0}, "on_each_pair's_order": {"agree": 15, "disagree": 0}, "mean_difference": 0.015, "mean_absolute_difference_as_percent_of_the_mean_size": 1.1, "mean_absolute_difference_in_changes_between_members_as_percent_of_their_mean_size": 3.0}}}, {"quantity": "the wurtzite phase's d33 with its plane clamped, in pm/V", "methods_and_checks": ["DFT, for one domain at 0 K, from structures that the learned potential PET-MAD proposed. Each functional has its own relaxations. Against measurements, the constants d of stress-free cells in r²SCAN+rVV10 had errors of −22 to +28% (9 values) in AlN and its alloys."], "members": [{"member": "n = 0 (Al48N48)", "r²SCAN+rVV10": 3.92, "r²SCAN": 3.81, "PBEsol": 4.48, "LDA": 4.43, "HSE06": 4.02}, {"member": "n = 2 (Al44Zn2Si2N48)", "r²SCAN+rVV10": 3.74, "r²SCAN": 3.63, "PBEsol": 4.27, "LDA": 4.23, "HSE06": 3.84}, {"member": "n = 4 (Al40Zn4Si4N48)", "r²SCAN+rVV10": 3.67, "r²SCAN": 3.54, "PBEsol": 4.2, "LDA": 4.16, "HSE06": 3.76}, {"member": "n = 6 (Al36Zn6Si6N48)", "r²SCAN+rVV10": 3.32, "r²SCAN": 3.2, "PBEsol": 3.78, "LDA": 3.76, "HSE06": 3.41}, {"member": "n = 8 (Al32Zn8Si8N48)", "r²SCAN+rVV10": 3.07, "r²SCAN": 2.95, "PBEsol": 3.48, "LDA": 3.46, "HSE06": 3.14}, {"member": "n = 12 (Al24Zn12Si12N48)", "r²SCAN+rVV10": 2.74, "r²SCAN": 2.63, "PBEsol": 3.07, "LDA": 3.04, "HSE06": 2.82}], "agreement": {"margin": 0.05, "all methods": {"on_each_member's_sign": {"agree": 6, "disagree": 0}, "on_each_pair's_order": {"agree": 15, "disagree": 0}}, "r²SCAN against r²SCAN+rVV10": {"on_each_member's_sign": {"agree": 6, "disagree": 0}, "on_each_pair's_order": {"agree": 15, "disagree": 0}, "mean_difference": -0.117, "mean_absolute_difference_as_percent_of_the_mean_size": 3.4, "mean_absolute_difference_in_changes_between_members_as_percent_of_their_mean_size": 1.7}, "PBEsol against r²SCAN+rVV10": {"on_each_member's_sign": {"agree": 6, "disagree": 0}, "on_each_pair's_order": {"agree": 15, "disagree": 0}, "mean_difference": 0.47, "mean_absolute_difference_as_percent_of_the_mean_size": 13.8, "mean_absolute_difference_in_changes_between_members_as_percent_of_their_mean_size": 19.1}, "LDA against r²SCAN+rVV10": {"on_each_member's_sign": {"agree": 6, "disagree": 0}, "on_each_pair's_order": {"agree": 15, "disagree": 0}, "mean_difference": 0.437, "mean_absolute_difference_as_percent_of_the_mean_size": 12.8, "mean_absolute_difference_in_changes_between_members_as_percent_of_their_mean_size": 16.9}, "HSE06 against r²SCAN+rVV10": {"on_each_member's_sign": {"agree": 6, "disagree": 0}, "on_each_pair's_order": {"agree": 15, "disagree": 0}, "mean_difference": 0.0883, "mean_absolute_difference_as_percent_of_the_mean_size": 2.6, "mean_absolute_difference_in_changes_between_members_as_percent_of_their_mean_size": 2.5}}}, {"quantity": "the wurtzite phase's thickness coupling kt², in %", "methods_and_checks": ["DFT, for one domain at 0 K, from structures that the learned potential PET-MAD proposed. Each functional has its own relaxations. Against measurements, the coupling of stress-free cells in r²SCAN+rVV10 had errors of −4 to +94% (7 values) in AlN and its alloys."], "members": [{"member": "n = 0 (Al48N48)", "r²SCAN+rVV10": 6.8, "r²SCAN": 6.4, "PBEsol": 7.6, "LDA": 7.9, "HSE06": 7.1}, {"member": "n = 2 (Al44Zn2Si2N48)", "r²SCAN+rVV10": 6.2, "r²SCAN": 5.8, "PBEsol": 6.9, "LDA": 7.3, "HSE06": 6.4}, {"member": "n = 4 (Al40Zn4Si4N48)", "r²SCAN+rVV10": 5.7, "r²SCAN": 5.3, "PBEsol": 6.4, "LDA": 6.8, "HSE06": 5.9}, {"member": "n = 6 (Al36Zn6Si6N48)", "r²SCAN+rVV10": 4.7, "r²SCAN": 4.3, "PBEsol": 5.3, "LDA": 5.6, "HSE06": 4.9}, {"member": "n = 8 (Al32Zn8Si8N48)", "r²SCAN+rVV10": 4.1, "r²SCAN": 3.8, "PBEsol": 4.6, "LDA": 4.9, "HSE06": 4.2}, {"member": "n = 12 (Al24Zn12Si12N48)", "r²SCAN+rVV10": 3.3, "r²SCAN": 3.0, "PBEsol": 3.6, "LDA": 3.9, "HSE06": 3.5}], "agreement": {"margin": 0.15, "all methods": {"on_each_member's_sign": {"agree": 6, "disagree": 0}, "on_each_pair's_order": {"agree": 15, "disagree": 0}}, "r²SCAN against r²SCAN+rVV10": {"on_each_member's_sign": {"agree": 6, "disagree": 0}, "on_each_pair's_order": {"agree": 15, "disagree": 0}, "mean_difference": -0.367, "mean_absolute_difference_as_percent_of_the_mean_size": 7.1, "mean_absolute_difference_in_changes_between_members_as_percent_of_their_mean_size": 3.2}, "PBEsol against r²SCAN+rVV10": {"on_each_member's_sign": {"agree": 6, "disagree": 0}, "on_each_pair's_order": {"agree": 15, "disagree": 0}, "mean_difference": 0.6, "mean_absolute_difference_as_percent_of_the_mean_size": 11.7, "mean_absolute_difference_in_changes_between_members_as_percent_of_their_mean_size": 12.9}, "LDA against r²SCAN+rVV10": {"on_each_member's_sign": {"agree": 6, "disagree": 0}, "on_each_pair's_order": {"agree": 15, "disagree": 0}, "mean_difference": 0.933, "mean_absolute_difference_as_percent_of_the_mean_size": 18.2, "mean_absolute_difference_in_changes_between_members_as_percent_of_their_mean_size": 14.5}, "HSE06 against r²SCAN+rVV10": {"on_each_member's_sign": {"agree": 6, "disagree": 0}, "on_each_pair's_order": {"agree": 15, "disagree": 0}, "mean_difference": 0.2, "mean_absolute_difference_as_percent_of_the_mean_size": 3.9, "mean_absolute_difference_in_changes_between_members_as_percent_of_their_mean_size": 4.0}}}, {"quantity": "the wurtzite phase's C33, in GPa", "methods_and_checks": ["DFT, for one domain at 0 K, from structures that the learned potential PET-MAD proposed. Each functional has its own relaxations. Against measurements, the stiffness of stress-free cells in r²SCAN+rVV10 had errors of −16 to +14% (19 values) in AlN and its alloys."], "members": [{"member": "n = 0 (Al48N48)", "r²SCAN+rVV10": 384.0, "r²SCAN": 384.0, "PBEsol": 354.0, "LDA": 371.0, "HSE06": 381.0}, {"member": "n = 2 (Al44Zn2Si2N48)", "r²SCAN+rVV10": 387.0, "r²SCAN": 386.0, "PBEsol": 357.0, "LDA": 375.0, "HSE06": 383.0}, {"member": "n = 4 (Al40Zn4Si4N48)", "r²SCAN+rVV10": 381.0, "r²SCAN": 379.0, "PBEsol": 352.0, "LDA": 370.0, "HSE06": 376.0}, {"member": "n = 6 (Al36Zn6Si6N48)", "r²SCAN+rVV10": 383.0, "r²SCAN": 381.0, "PBEsol": 356.0, "LDA": 375.0, "HSE06": 378.0}, {"member": "n = 8 (Al32Zn8Si8N48)", "r²SCAN+rVV10": 389.0, "r²SCAN": 387.0, "PBEsol": 362.0, "LDA": 383.0, "HSE06": 383.0}, {"member": "n = 12 (Al24Zn12Si12N48)", "r²SCAN+rVV10": 398.0, "r²SCAN": 395.0, "PBEsol": 373.0, "LDA": 395.0, "HSE06": 392.0}], "agreement": {"margin": 1.5, "all methods": {"on_each_member's_sign": {"agree": 6, "disagree": 0}, "on_each_pair's_order": {"agree": 11, "disagree": 1, "too_close_to_tell": 3}}, "r²SCAN against r²SCAN+rVV10": {"on_each_member's_sign": {"agree": 6, "disagree": 0}, "on_each_pair's_order": {"agree": 13, "disagree": 0, "too_close_to_tell": 2}, "mean_difference": -1.67, "mean_absolute_difference_as_percent_of_the_mean_size": 0.4, "mean_absolute_difference_in_changes_between_members_as_percent_of_their_mean_size": 17.0}, "PBEsol against r²SCAN+rVV10": {"on_each_member's_sign": {"agree": 6, "disagree": 0}, "on_each_pair's_order": {"agree": 13, "disagree": 0, "too_close_to_tell": 2}, "mean_difference": -28.0, "mean_absolute_difference_as_percent_of_the_mean_size": 7.2, "mean_absolute_difference_in_changes_between_members_as_percent_of_their_mean_size": 34.0}, "LDA against r²SCAN+rVV10": {"on_each_member's_sign": {"agree": 6, "disagree": 0}, "on_each_pair's_order": {"agree": 12, "disagree": 0, "too_close_to_tell": 3}, "mean_difference": -8.83, "mean_absolute_difference_as_percent_of_the_mean_size": 2.3, "mean_absolute_difference_in_changes_between_members_as_percent_of_their_mean_size": 67.0}, "HSE06 against r²SCAN+rVV10": {"on_each_member's_sign": {"agree": 6, "disagree": 0}, "on_each_pair's_order": {"agree": 13, "disagree": 0, "too_close_to_tell": 2}, "mean_difference": -4.83, "mean_absolute_difference_as_percent_of_the_mean_size": 1.2, "mean_absolute_difference_in_changes_between_members_as_percent_of_their_mean_size": 19.8}}}]}